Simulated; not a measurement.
{"formula": "GeSiS4", "space_group": "I-4", "property": "point defect", "of": {"defect": "N on S's site"}, "method": {"name": "r²SCAN supercell at one k-point, searched from several starting structures in PBEsol, corrected for its size, and set against HSE06's band edges", "program": "VASP 6.6.1, with our DFT code for the band edges and the permittivity, and pydefect 0.10.1 for the correction", "known_error": "Twenty-four acceptors' levels were 0.26 eV from measured ones on average, and mostly too deep; formation energies were 0.5 eV off for Schottky and Frenkel pairs, nearly all in halides, and a like calculation of neutral oxygen vacancies was 0.8 eV off."}, "notes": ["Charges from +1 to −1 were calculated, in a supercell of 48 atoms whose images lie 11.2 Å apart. There, at one mean-value k-point, away from Γ, VASP relaxed eight defect structures with PBEsol, and then, with r²SCAN, the best at each charge that the defect held. A relaxation stops, often at its first step in the second functional, once it is predicted to gain under 4 meV more in the first or 8 meV in the second, and that gain is counted. One that runs out of steps may have up to 50 meV left. The size correction (after Kumagai and Oba) uses a static permittivity of 7.2 to 8.6 by axis.", "N₂ is taken as no richer than at 1000 K and 1 bar, and all else is at 0 K.", "The remaining notes are on the crystal's structure and ground state.", "The gap in r²SCAN is typically 20 to 30% too narrow, by our tests."], "caution": "Some of these results are doubtful; see the notes after them.", "values": {"host_band_gap_eV": 3.58, "stable_charges": [1, 0, -1], "transition_levels": [{"charges": "+1/0", "above_valence_band_eV": 0.31, "below_conduction_band_eV": 3.27}, {"charges": "0/-1", "above_valence_band_eV": 1.19, "below_conduction_band_eV": 2.39}], "formation_energy_with_fermi_level_at_valence_band_top_eV": {"+1": 2.65, "0": 2.96, "-1": 4.15}, "formation_energy_with_fermi_level_in_mid_gap_eV": 2.36, "growth_for_these_energies": {"favours_the_defect": "most", "chemical_potentials_from_elements_at_0_K_eV": {"N": -1.03, "S": -0.33}, "in_equilibrium_with": ["the phases into which the crystal would decompose, in its place", "N₂ gas at 1000 K and 1 bar", "solid GeS₂ from the Materials Project", "solid Si₃N₄ from the Materials Project"]}, "unpaired_electrons": {"+1": 0, "0": 1, "-1": 0}, "capture_of_a_carrier": {"charge_before": 0, "captures": "electron", "zero_phonon_line_eV": 2.39, "relaxation_energy_eV": 0.66, "mean_phonon_energy_meV": 52, "huang_rhys_factor": 12.8, "classical_barrier_to_nonradiative_capture_eV": 1.13, "emission_peak_if_radiative_eV": 1.73, "emission_width_at_300_K_eV": 0.5}}, "structure": {"cell": {"a": 5.616, "c": 8.853}, "sites": [["Ge", "2a", 0, 0, 0], ["Si", "2c", 0, 0.5, 0.25], ["S", "8g", 0.223, 0.2591, 0.1288]], "relaxed_in": "r²SCAN", "starting_structure": "a calculated one from the Alexandria database"}, "ground_state": {"method": "r²SCAN", "program": "our DFT code", "energy_above_hull_meV_per_atom": 9, "magnetic_order": "none"}, "notes_on_the_results": {"notes": ["Aligned by the mean electrostatic potential, HSE06's valence-band top lies 0.46 eV below r²SCAN's, and its conduction-band bottom 0.30 eV above r²SCAN's, whose gap is 2.82 eV with the supercell's settings. Unless it is said below, a deep level stays put while those edges move, so its depth changes by that edge's shift.", "At a charge of −1, it has 1 Si at 1.66 Å and 1 Ge at 1.77 Å, where S had 1 Si at 2.13 Å and 1 Ge at 2.23 Å, and lies 0.4 Å off the site. At a charge of 0, with one unpaired electron and 72% of the atoms' spin on one N, it has 1 Si at 1.72 Å and 1 Ge at 1.84 Å, where S had 1 Si at 2.13 Å and 1 Ge at 2.23 Å, and lies 0.6 Å off the site. At a charge of +1, it has 1 Si at 1.73 Å, 1 S at 1.77 Å and 1 Ge at 1.94 Å, where S had 1 Si at 2.13 Å and 1 Ge at 2.23 Å, and lies 1.4 Å off the site.", "These energies put the crystal 9 meV per atom above its competing phases of other formulas, which is within the functional's error, so it is taken as level with them, which narrows the chemical potentials' range or fixes them.", "At a charge of 0 the defect can capture an electron from the conduction-band bottom, which frees 2.39 eV. The atoms then move, by 2.3 amu^½ Å in mass-weighted distance, and give 0.66 eV to phonons, so the emission peaks at 1.73 eV. Of that relaxation, 0.12 eV is the correction for the cell's size, mostly for the ions' polarisation beyond it. The motion and its forces are only those within the cell. By the forces that set off that motion, the phonons' mean energy is 52 meV, and so the Huang–Rhys factor is 13. That makes the band 0.44 eV wide at half its height in the cold, and 0.50 eV at 300 K. The two states' parabolas cross 1.1 eV up, which is the classical barrier to capture without light. Any error in HSE06's gap passes into these energies. Stiff modes rule the phonons' mean energy, so the Huang–Rhys factor is a lower bound. The electron is taken from its band's edge, though by this method it first traps itself in this crystal, by perhaps 0.25 eV, which would lower the zero-phonon line by as much. In our tests in GaN, this method's emission peaks were 0.15 to 0.9 eV too low.", "The level (+1/0) lies inside r²SCAN's own valence band, and would leave the gap if it moved with that edge to HSE06's. Only the nearest neighbours are listed, so longer bonds may be left out. HSE06 often makes so wide a gap too narrow, by a few tenths of an eV or, in the widest, by over 2 eV, so levels may lie further from one edge or both than is given, and one just inside the true gap may be missed. The edges' error also passes into the formation energies of charged states, and of those with a shallow or localised carrier."]}, "run_times": {"this_property": ["Our DFT code, r²SCAN single point (6 atoms, 4×4×4 k-mesh): 13 s on 4 vCPUs (AMD EPYC 7571).", "Our DFT code, HSE06 single point with band energies (6 atoms, 4×4×4 k-mesh, bands at 2 k-points): 17 s on 16 vCPUs (AMD EPYC).", "Our DFT code, r²SCAN single point with band energies (6 atoms, 5×5×5 k-mesh, bands at 4 k-points): 7 s on 4 vCPUs (AMD EPYC).", "Our DFT code, r²SCAN DFPT Γ-point phonons, permittivity and Born charges with their ground state (6 atoms, 4×4×4 k-mesh, further k-points of its own for the field's response): 29 s on 4 vCPUs (Intel Xeon Platinum 8488C).", "pydefect, finite-size charge corrections, 9 runs: 2 to 4 s each on 4 vCPUs, summing to 22 s.", "Its runs, timed or not, include those on the perfect crystal, and any on an element, but not those behind its hull of competing phases."]}}